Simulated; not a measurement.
{"formula": "HfTiCSb", "space_group": "P6_3mc", "property": "plasma frequency and Fermi velocity", "method": {"name": "r²SCAN", "program": "The DFT code and BoltzTraP2 26.3.1", "known_error": "In our tests on 28 metals, its plasma frequencies missed the measured ones by 13% in the median and were mostly too high, most of all in the magnets Fe and FeSn, at 1.7 and 2.6 times the measured."}, "notes": ["BoltzTraP2 interpolated the bands from 2168 irreducible k-points. The sums over the Fermi surface are at 300 K, without spin–orbit coupling. The plasma frequency is Drude's, unscreened. All electrons are taken to have one mean free path λ, which isn't calculated. Correlations that make electrons heavier are left out."], "structure": {"cell": {"a": 3.337, "c": 13.393}, "sites": [["Hf", "2b", "1/3", "2/3", 0], ["Ti", "2b", "1/3", "2/3", 0.3299], ["C", "2a", 0, 0, 0.41], ["Sb", "2b", "1/3", "2/3", 0.6714]], "relaxed_in": "r²SCAN", "starting_structure": "a calculated one from the Open Quantum Materials Database"}, "values": {"plasma_frequency_eV": 4.85, "rms_fermi_velocity_1e5_m_per_s": 5.21, "resistivity_times_mean_free_path_1e-16_ohm_m2": 11.3, "lowest_plasma_frequency_eV": 4.0, "highest_plasma_frequency_eV": 5.22, "resistivity_times_mean_free_path_along_best_axis_1e-16_ohm_m2": 9.59, "resistivity_times_mean_free_path_along_worst_axis_1e-16_ohm_m2": 17.3}, "ground_state": {"method": "r²SCAN", "program": "dft", "energy_above_hull_meV_per_atom": 39, "magnetic_order": "none"}, "notes_on_the_results": {"notes": ["The plasma frequency is 5.22 eV in the ab plane and 4.00 along c, with a root mean square of 4.85. On their own k-mesh, these sums have 0.54 states per eV and atom at the Fermi level.", "The resistivity times λ is 9.59 × 10⁻¹⁶ Ω m² in the ab plane and 17.3 along c, with a harmonic mean of 11.3."]}, "run_times": {"this_property": ["r²SCAN single point with band energies, 2 runs (8 atoms, 432 k-points): 21 s (bands at 72 k-points) and 27 s (bands at 132 k-points) on 4 vCPUs (AMD EPYC).", "r²SCAN single point with band energies, 7 runs (8 atoms, 432 k-points): from 15 s (bands at 320 k-points) to 43 s (bands at 2,168 k-points) on 16 vCPUs (AMD EPYC), summing to 2.7 min.", "BoltzTraP2, band interpolation and Boltzmann transport, 5 runs (8 atoms, 7 bands): from 6 s (72 irreducible k-points) to 40 s (2,168 irreducible k-points) on 4 vCPUs (Intel Xeon), summing to 69 s.", "Together these used 50 vCPU-minutes."]}}